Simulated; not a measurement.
{"material": "perovskite SrZrO₃, as a (110) film at 0% biaxial strain", "wanted": "its permittivity, soft modes and gap, as a capacitor's dielectric", "series": ["perovskite SrMO₃, as a (110) film at 0% biaxial strain: M changes", "perovskite SrZrO₃, as a (hkl) film at 0% biaxial strain: the film's plane changes", "perovskite SrZrO₃, as a (110) film under biaxial strain: the strain changes", "perovskite AZrO₃, as a (110) film at 0% biaxial strain: A changes"], "method": "Plane-wave PAW DFT in VASP 6.6.1 (a patched build, r10 and r13), at 0 K and without spin, in a neutral periodic cell, Sr₄Zr₄O₁₂. It has a cutoff of 600 eV, mostly the GW potentials, a correction for Pulay stress, and 16 k-points, moved a quarter of a step off Γ. The learned potential PET-MAD searched for distortions from 34 shaken starts, in 2 orientations, and PBEsol relaxed its lowest 3 minima and went on from the lowest. Each functional relaxed the atoms and the lattice itself, and went on downhill wherever a vibration at Γ was unstable, alone or with a strain, whose stiffness was taken from the learned potential. So only distortions with this cell's period were tried. The film is a bulk cell with no surfaces, which can stretch and shear out of its plane. Its strain is counted from the stress-free cell's lattice in the same functional, made cubic at its own volume, and is positive in tension. Force constants are by central differences: along all 57 directions in PBEsol, and along the soft and polar ones (11 in r²SCAN+rVV10 and 11 in the LDA) in the others, with PBEsol's between the rest. Optical permittivities and Born charges are by perturbation theory, which VASP doesn't have for meta-GGAs. So each permittivity that is labelled r²SCAN+rVV10 has that functional's structure and forces, but PBEsol's optical part and Born charges on that structure. For fields of 1 MV/cm, the atoms are relaxed at fixed strain under the field's forces on their zero-field Born charges, with the symmetry that the field leaves. Gaps are on a finer mesh through Γ. A hybrid's is for the r²SCAN+rVV10 structure, as PBEsol's gap there plus the hybrid's change from it on a coarse mesh. The dielectric-dependent hybrid is PBE0 with its share of exact exchange set to 1 over PBEsol's mean optical permittivity there. In PBEsol and the LDA the force constants and the relaxations in a field have a real-space grid twice as fine as the structure's, since the force on Zr is sensitive to it.", "definitions": "Permittivities are relative and at fixed strain, for one domain with classical ions at 0 K, and have no part from moving walls, hopping defects or carriers. a, b and c are the conventional axes of the ideal perovskite structure, as this cell deforms them. Where it shears them, values along a, b and c are along the three perpendicular directions that lie nearest to them. A mean is a third of the trace. A numerical range is for every force constant being 0.1 eV/Å² stiffer or softer, and a permittivity is given as over a value where a direction that carries a dipole is too flat to resolve. The permittivity between two fields is the change in electric displacement over the change in field, each applied to the relaxed cell. An axis's soft mode is the lowest transverse vibration that gives at least a tenth of the ions' permittivity along it, or else the one that gives most. Where several give about a tenth, a slight change in the forces can change which that is. Even with no strain, a film's plane can split equal vibrations, and so their share. Vibrations within 5 per cm of each other count as one. A negative frequency is an imaginary one. A polar distortion is one that allows a polarisation which the ions on their ideal sites wouldn't, and may be only a dopant's off-centring. Shifts are from the nearest ideal sites, less the anions' mean shift. Their polarisation has no part from the electrons, and includes that of the atoms that move around a dopant or vacancy, which isn't ferroelectricity. Space groups hold within 0.012 Å, and coordinations are Hoppe's effective ones. A cell's framework is the bonds of the cations on Zr's sites, up to 1.3 times each one's mean length. The cell counts as its phase while it keeps most of the ideal framework's bonds, gains few others, and keeps roughly its shape, so it may be tilted, distorted, or rebuilt around a dopant.", "known_errors": ["Against measurements, where the first method is judged by marks that were set beforehand. In these checks alone, a cell with any polar distortion counts as having a 1/ε of 0, since none of the measured crystals is ferroelectric.", "1/ε of zirconates, hafnates, scandates and like perovskites at room temperature, in r²SCAN+rVV10, PBEsol and the LDA: 22 values are off by a mean 10%, 13% and 11%, or with signs −2.5%, −8% and −2.3% (mark 20%). That passes.", "1/ε between undoped oxides or their axes, in r²SCAN+rVV10, PBEsol and the LDA: 20 changes are off by 23%, 24% and 26% of their mean size (mark 50%); the sign is right in 20, 20 and 20 of 20 (mark 80%). That passes. Scored again afterwards, with each polar cell's own permittivity: 20 changes are off by 24%, 26% and 26% of their mean size; the sign is right in 20, 19 and 20 of 20.", "Anatase's soft mode under strain, with no measurement on strained rutile, in r²SCAN+rVV10, PBEsol and the LDA: 3 changes are off by 113%, 121% and 62% of their mean size (mark 50%); the sign is right in 3, 3 and 3 of 3 (mark 100%). That misses.", "The permittivity in a field has no check against measurements for such oxides.", "Undoped oxides' soft modes at room temperature, in r²SCAN+rVV10, PBEsol and the LDA: 11 values are off by a mean 17%, 27% and 15%, or with signs −14%, −27% and −9% (mark 15%). That misses.", "Lattice constants from rutile to RuO₂, IrO₂ and SnO₂, in r²SCAN+rVV10, PBEsol and the LDA: 6 changes are off by 10%, 17% and 16% of their mean size (mark 20%); the sign is right in 6, 6 and 6 of 6 (mark 100%). That passes.", "Undoped oxides' lattice constants at room temperature, in r²SCAN+rVV10, PBEsol and the LDA: 12 values are off by a mean 0.2%, 0.3% and 1.2%, or with signs −0.2%, −0.3% and −1.2% (mark 0.5%). That passes.", "Undoped oxides' optical permittivity, which for the first method is PBEsol's on its structure, in r²SCAN+rVV10, PBEsol and the LDA: 7 values are off by a mean 15%, 16% and 15%, or with signs 15%, 16% and 15% (mark 10%). That misses.", "Undoped oxides' gaps, mostly optical ones, in HSE06, the dielectric-dependent hybrid, r²SCAN+rVV10, PBEsol and the LDA: 18 values are off by a mean 8%, 6%, 29%, 42% and 40%, or with signs −2.6%, 3.0%, −29%, −42% and −40% (mark 10%); 11 changes are off by 38%, 20%, 38%, 48% and 43% of their mean size (mark 50%); the sign is right in 10, 11, 10, 9 and 10 of 11 (mark 80%). That passes.", "A ferroelectric cell's permittivity is that of one frozen domain. So a dopant or strain that makes it more polar can lower it here, and yet raise it at room temperature, by bringing the Curie point nearer. No such permittivity has a check against measurements.", "A finer k-mesh moved a soft mode's force constant by up to 0.1 eV/Å² in rutile, anatase and SrTiO₃, which is about 3% of a permittivity of 100, and 30% of one of 1,000. Equivalent axes can differ by as much. Four cases were repeated whole on finer meshes, which moved their gaps by under 1%.", "In the first 63 repeats in Quantum ESPRESSO, with other potentials, PBEsol's 1/ε differed by a median 3%. Soft crystals differed more: KTaO₃'s permittivity was about 330 here and 2,500 there, and BaO's 109 and 75.", "The learned potential slightly favours polar forms. Of the first 135 cells that were searched again from another seed, two ended lower, by 1 and 4 meV per formula unit. "], "static_permittivity_normal_to_the_film": {"r²SCAN+rVV10": 35.1, "PBEsol": 38.8, "LDA": 34.2}, "static_permittivity_along_a_b_c": {"r²SCAN+rVV10": [33.9, 36.4, 33.2], "PBEsol": [36.4, 40.8, 35.8], "LDA": [32.5, 36.0, 31.7]}, "mean_static_permittivity": {"r²SCAN+rVV10": 34.5, "PBEsol": 37.7, "LDA": 33.4}, "principal_static_permittivities": {"r²SCAN+rVV10": [31.6, 35.4, 36.4], "PBEsol": [34.7, 37.5, 40.9], "LDA": [31.0, 33.1, 36.1]}, "optical_permittivity_along_a_b_c": {"PBEsol on the r²SCAN+rVV10 structure": [4.68, 4.65, 4.68], "PBEsol": [4.68, 4.65, 4.68], "LDA": [4.67, 4.64, 4.67]}, "normal to the film": {"static_permittivity's_numerical_range": {"r²SCAN+rVV10": [34.2, 36.1], "PBEsol": [37.6, 40.1], "LDA": [33.3, 35.2]}, "permittivity_between_fields_of_±1_MV_per_cm": {"r²SCAN+rVV10": 35.2, "PBEsol": 38.5, "LDA": 34.2}, "polarisation_gained_in_each_field_uC_per_cm2": {"r²SCAN+rVV10": [3.03, 3.03], "PBEsol": [3.32, 3.32], "LDA": [2.94, 2.94]}, "energy_stored_in_each_field_J_per_cm3": {"r²SCAN+rVV10": [1.51, 1.51], "PBEsol": [1.65, 1.65], "LDA": [1.47, 1.47]}}, "soft_mode_along_a_b_c_per_cm": {"r²SCAN+rVV10": [146, 116, 146], "PBEsol": [142, 110, 142], "LDA": [153, 114, 153]}, "its_share_of_the_ions'_permittivity": {"r²SCAN+rVV10": [0.22, 0.28, 0.22], "PBEsol": [0.15, 0.35, 0.15], "LDA": [0.13, 0.31, 0.14]}, "the_cell's_lowest_and_highest_optical_vibration_per_cm": {"PBEsol": [94, 777]}, "gap_eV": {"r²SCAN+rVV10": 4.29, "PBEsol": 3.75, "LDA": 3.79, "HSE06": 5.35, "dielectric-dependent hybrid": 5.77}, "dielectric-dependent_hybrid's_share_of_exact_exchange": 0.214, "space_group": {"r²SCAN+rVV10": "P-1", "PBEsol": "P-1", "LDA": "P-1"}, "a_b_c_A": {"r²SCAN+rVV10": [4.104, 4.095, 4.1], "PBEsol": [4.094, 4.083, 4.089], "LDA": [4.061, 4.047, 4.055]}, "angles_deg": {"r²SCAN+rVV10": [90.2, 90.2, 90.0], "PBEsol": [90.3, 90.3, 90.0], "LDA": [90.3, 90.3, 90.0]}, "volume_per_formula_unit_A3": {"r²SCAN+rVV10": 68.91, "PBEsol": 68.36, "LDA": 66.65}, "mean_polar_shift_of_Zr_along_a_b_c_A": {"r²SCAN+rVV10": [0.0, 0.0, 0.0], "PBEsol": [0.0, 0.0, 0.0], "LDA": [0.0, 0.0, 0.0]}, "mean_angle_at_the_anions_that_join_octahedra_deg": {"r²SCAN+rVV10": 155.7, "PBEsol": 155.1, "LDA": 154.2}, "as_a_film": {"normal_along_a_b_c": [0.71, 0.71, 0.0], "mean_stress_in_the_plane_GPa": {"r²SCAN+rVV10": -0.1, "PBEsol": -0.1, "LDA": -0.1}, "energy_over_the_stress-free_cell_meV_per_formula_unit": {"r²SCAN+rVV10": 0.6, "PBEsol": 0.8, "LDA": 1.0}}, "what_explains_them_in_r²SCAN+rVV10": {"by_element": {"Sr": {"mean_bond_A": 2.672, "shortest_bond_A": 2.512, "coordination": 7.8, "largest_shift_A": 0.18, "mean_PBEsol_born_charge_along_a_b_c_e": [2.51, 2.45, 2.51]}, "Zr": {"mean_bond_A": 2.097, "shortest_bond_A": 2.095, "coordination": 6.0, "largest_shift_A": 0.0, "mean_PBEsol_born_charge_along_a_b_c_e": [5.93, 5.94, 5.94]}, "O": {"largest_shift_A": 0.45, "mean_PBEsol_born_charge_along_a_b_c_e": [-2.82, -2.8, -2.82]}}, "framework's_bonds": {"ideal": 24, "lost": 0, "new": 0}, "valence_edge": {"over_the_mean_potential_at_the_oxygen_cores_eV": 121.47, "elements'_shares": {"O": 0.95}}, "conduction_edge": {"over_the_mean_potential_at_the_oxygen_cores_eV": 125.76, "elements'_shares": {"Zr": 0.85, "Sr": 0.09, "O": 0.07}}}, "changes": {"from": "perovskite SrZrO₃, stress-free", "1000 over the mean static permittivity": {"r²SCAN+rVV10": -0.1, "PBEsol": -0.3, "LDA": -0.6, "methods_agree_on_the_sign": "too close to tell"}, "the gap, in eV": {"r²SCAN+rVV10": -0.01, "PBEsol": -0.01, "LDA": -0.01, "HSE06": 0.0, "dielectric-dependent hybrid": 0.0, "methods_agree_on_the_sign": "too close to tell"}}, "r²SCAN+rVV10_structure": {"cell_A": [[4.104, -0.005, -4.114], [4.104, -0.005, 4.086], [-0.008, -8.19, 0.028]], "fractional_positions": {"Sr": "0.9700 0.9937 0.4998; 0.0300 0.0063 0.0002; 0.4701 0.5064 0.5002; 0.5299 0.4936 0.9998", "Zr": "0.0000 0.5000 0.7500; 0.0000 0.5000 0.2500; 0.5000 0.0000 0.7500; 0.5000 0.0000 0.2500", "O": "0.0186 0.4247 0.5001; 0.9814 0.5753 0.9999; 0.2859 0.2857 0.7898; 0.5180 0.0753 0.4999; 0.2859 0.2860 0.2101; 0.4820 0.9247 0.0001; 0.2143 0.7857 0.7105; 0.2140 0.7860 0.2895; 0.7857 0.2143 0.7895; 0.7141 0.7143 0.7102; 0.7860 0.2140 0.2105; 0.7141 0.7140 0.2899"}}, "run_times": ["a search with the learned potential PET-MAD, 2 runs (20 atoms): 70 to 96 s each on 16 vCPUs (AMD EPYC).", "PBEsol relaxation in VASP, 6 runs (20 atoms): 87 to 218 s each on 16 vCPUs (AMD EPYC, Intel Xeon).", "PBEsol forces on displaced atoms in VASP, 10 runs (20 atoms): 511 to 1,203 s each on 16 vCPUs (AMD EPYC, Intel Xeon).", "r²SCAN+rVV10 relaxation in VASP, 2 runs (20 atoms): 877 to 1,149 s each on 16 vCPUs (AMD EPYC).", "PBEsol permittivity and Born charges by perturbation theory in VASP, 3 runs (20 atoms): 721 to 1,471 s each on 16 vCPUs (AMD EPYC, Intel Xeon).", "r²SCAN+rVV10 forces on displaced atoms in VASP, 6 runs (20 atoms): 529 to 1,330 s each on 16 vCPUs (AMD EPYC, Intel Xeon).", "r²SCAN+rVV10 relaxation under constant forces in VASP (20 atoms): 629 s on 16 vCPUs (AMD EPYC).", "r²SCAN+rVV10 levels on a fine mesh in VASP (20 atoms): 311 s on 16 vCPUs (AMD EPYC).", "PBEsol relaxation under constant forces in VASP (20 atoms): 308 s on 16 vCPUs (AMD EPYC).", "PBEsol levels on a fine mesh in VASP, 3 runs (20 atoms): 186 to 223 s each on 16 vCPUs (AMD EPYC).", "LDA relaxation in VASP, 2 runs (20 atoms): 144 to 265 s each on 16 vCPUs (AMD EPYC).", "LDA forces on displaced atoms in VASP, 5 runs (20 atoms): 176 to 847 s each on 16 vCPUs (AMD EPYC, Intel Xeon).", "LDA permittivity and Born charges by perturbation theory in VASP (20 atoms): 579 s on 16 vCPUs (AMD EPYC).", "LDA relaxation under constant forces in VASP (20 atoms): 256 s on 16 vCPUs (AMD EPYC).", "LDA levels on a fine mesh in VASP (20 atoms): 126 s on 16 vCPUs (AMD EPYC).", "HSE06 single point in VASP, 2 runs (20 atoms): 437 to 479 s each on 32 vCPUs (AMD EPYC, Intel Xeon).", "dielectric-dependent hybrid single point in VASP (20 atoms): 356 s on 32 vCPUs (AMD EPYC)."]}